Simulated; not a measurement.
{"formula": "TeBrO3F5", "space_group": "P2_1/c", "property": "electric field gradients and quadrupole couplings", "method": {"name": "r²SCAN+rVV10", "program": "dft", "known_error": "In our tests on 74 crystals, 83 quadrupole couplings of various elements lay typically 10% from the measured ones, and within 25% four times in five, though small ones can be far off."}, "notes": ["The gradients are for atoms at rest. Vzz is the tensor's principal value of largest size. A coupling is the size of eQVzz/h, for the isotope's tabulated quadrupole moment Q (Stone, IAEA, INDC(NDS)-0833, 2021). A site's number counts its element's sites in the structure's order.", "Spin–orbit coupling is left out, which can move the gradients at and beside Te. In our tests it moved some heavy elements' by next to nothing, and Bi's in Bi₂Se₃ by over half.", "The remaining notes are on the crystal's structure and ground state.", "In a crystal of molecules, the gap in r²SCAN+rVV10 was typically 35 to 45% narrower than by G₀W₀ in our tests."], "caution": "Some of these results are doubtful; see the notes after them.", "structure": {"cell": {"a": 5.048, "b": 5.973, "c": 19.235, "beta": 90.88}, "sites": [["Te", "4e", 0.2504, 0.2145, 0.4111], ["Br", "4e", 0.251, 0.1693, 0.7383], ["O", "4e", 0.0616, 0.7215, 0.7579], ["O", "4e", 0.3923, 0.1767, 0.3214], ["O", "4e", 0.3897, 0.165, 0.1844], ["F", "4e", 0.0632, 0.5729, 0.116], ["F", "4e", 0.1028, 0.013, 0.8864], ["F", "4e", 0.1097, 0.2429, 0.4981], ["F", "4e", 0.3901, 0.56, 0.9354], ["F", "4e", 0.4483, 0.6429, 0.5568]], "relaxed_in": "r²SCAN+rVV10", "starting_structure": "a calculated one from the Materials Project"}, "values": {"sites": {"Te": {"Vzz_1e21_V_per_m2": -8.06, "asymmetry": 0.17}, "Br": {"Vzz_1e21_V_per_m2": -41.7, "asymmetry": 0.19, "Vzz_axis": "at 57° to its shortest bond (to O)", "isotope": "79Br", "quadrupole_coupling_size_MHz": 311, "highest_NQR_line_MHz": 157}, "O1": {"Vzz_1e21_V_per_m2": 17.0, "asymmetry": 0.56, "isotope": "17O", "quadrupole_coupling_size_MHz": 10.6, "highest_NQR_line_MHz": 3.0}, "O2": {"Vzz_1e21_V_per_m2": 14.9, "asymmetry": 0.99, "isotope": "17O", "quadrupole_coupling_size_MHz": 9.24, "highest_NQR_line_MHz": 2.45}, "O3": {"Vzz_1e21_V_per_m2": 17.2, "asymmetry": 0.61, "isotope": "17O", "quadrupole_coupling_size_MHz": 10.6, "highest_NQR_line_MHz": 3.0}, "F1": {"Vzz_1e21_V_per_m2": 19.1, "asymmetry": 0.01}, "F2": {"Vzz_1e21_V_per_m2": 19.2, "asymmetry": 0.04}, "F3": {"Vzz_1e21_V_per_m2": 20.5, "asymmetry": 0.02}, "F4": {"Vzz_1e21_V_per_m2": 19.9, "asymmetry": 0.02}, "F5": {"Vzz_1e21_V_per_m2": 20.1, "asymmetry": 0.03}}}, "ground_state": {"method": "r²SCAN+rVV10", "program": "dft", "energy_above_hull_meV_per_atom": 131, "magnetic_order": "none"}, "notes_on_the_results": {"notes": ["By Löwdin's projections, Br's p orbital along the axis of Vzz holds 1.28 electrons, and the two across it 0.98 each on average. These counts move charge from anions to cations, so they compare only between sites with like neighbours, and to about 0.03 electron. In our tests such counts followed large changes of a gradient, but not always those of about 10%.", "Where the asymmetry is near 1, Vzz's sign and axis say little."]}, "run_times": {"this_property": ["r²SCAN+rVV10 single point with electric field gradients (40 atoms, 64 k-points): 25 s on 16 vCPUs (Intel Xeon).", "r²SCAN+rVV10 single point (40 atoms, 64 k-points): 52 s on 16 vCPUs (Intel Xeon).", "Together these used 21 vCPU-minutes."]}}